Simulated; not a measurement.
{"formula": "BaSnO3", "space_group": "Pm-3m", "property": "barrier to an ion's migration", "of": {"ion": "Ba", "charge": 2, "mechanism": "vacancy", "path": "the easiest"}, "method": {"name": "r²SCAN in a supercell, on paths from nudged elastic bands in the learned potential PET-MAD", "program": "The DFT code, with UPET 0.3.1 and ASE 3.30 for the paths", "known_error": "For doubly charged ions in crystals without moments we have compared only four barriers with measurements, which plain r²SCAN missed by 0.1 to 0.3 eV, three of them too low; the highest of those barriers is about 2.7 eV."}, "notes": ["The barrier is the least energy, above the lowest form of one isolated vacancy, at which the hops that were found join into an endless path. The energy to make the vacancy, its binding to other defects, and zero-point motion are left out.", "The supercell has 80 atoms and repeats every 11.7 Å, with the crystal's lattice held. The vacancy is made by removing Ba²⁺, against a uniform background charge, so no polaron goes with it.", "The potential's own figures, the neighbours at the saddle and the size corrections come from structures that the learned potential PET-MAD relaxed and DFT didn't. The potential was trained on r²SCAN, and has no notion of charge.", "Each energy has its own size correction, for the strain between the defect and its periodic copies, which the potential finds in a cell of 320 atoms. By a sum over point charges, the charge's interaction with its copies makes the barrier too high by about 0.8 eV divided by the static permittivity, which wasn't calculated.", "Fixed settings of the search for hops, unless a run says otherwise: BFGS relaxes the defect's forms to 0.015 eV/Å or for 150 steps, whichever comes first. Each hop is first relaxed halfway along, in up to 5 of the roomiest ways past the atoms in between. Only hops that may bear on a barrier, and a few more, get a band, by one of those ways. Another way gets one only if its middle lies below that band's top, so a lower way can be missed. A band starts with 5 to 9 images between its ends, and has springs of 1 eV/Å² and the improved tangent. FIRE moves it to 0.3 eV/Å or for 25 steps, and then, with its top image climbing and looser limits for the others, to 0.04 eV/Å or for 80 steps. A band that passes a resting place is split there. A top image that hasn't settled is then moved on its own, by BFGS. A hop is given up if its ends relax to other places, if over 0.12 eV/Å is left on its top image, or if an atom jumps over 2.2 Å between images. In a larger cell BFGS relaxes each form and saddle to 0.01 eV/Å or for 110 steps, with a saddle kept from moving along its unstable mode, or along its band if none is found. It counts as lost there if its fastest atom's distance to one of its 4 nearest neighbours changes by over 0.3 Å. Any band still running 120 minutes into the search is stopped, and so is any relaxation at 180 minutes.", "Fixed settings of the denser bands in PET-MAD: up to 12 hops that still have no saddle, and may decide the easiest path or the barrier that was asked for, get such bands from two starts, and keep the lower. Those have 7 to 35 images between their ends, whatever number the run has set, and springs of 5 eV/Å². FIRE moves them whole for up to 250 steps, and only then do their top images climb, by BFGS. They are given up 220 minutes into the search, and in this potential the search's other two limits on time are 180 minutes longer than usual.", "Fixed settings of DFT's correction of a hop: it takes up to 10 quasi-Newton steps, which start from the potential's force constants and move no atom over 0.2 Å. They end once the next is predicted to change the energy by under 0.02 eV, or 0.06 after the last that is allowed, and that change is added. A saddle whose first forces reach 0.15 eV/Å (rms) is also tested by a step off it, if any step is left.", "The values leave out spin–orbit coupling.", "The remaining notes are on the crystal's structure and ground state.", "The gap of an oxide of Zn, Cd, In or tetravalent Sn in r²SCAN is often half the real one."], "caution": "Some of these results are doubtful; see the notes after them.", "structure": {"cell": {"a": 4.131}, "sites": [["Ba", "1a", 0, 0, 0], ["Sn", "1b", 0.5, 0.5, 0.5], ["O", "3c", 0, 0.5, 0.5]], "relaxed_in": "r²SCAN", "starting_structure": "a calculated one from the Open Quantum Materials Database"}, "values": {"barrier_eV": 4.74, "path_crosses_the_crystal": "in all three directions", "hops_calculated_in_DFT": [{"between": "two Ba sites", "length_Å": 4.13, "direction": "along ⟨100⟩", "saddle_above_the_lowest_form_eV": 4.74}], "neighbours_of_the_moving_ion": {"at_the_limiting_saddle": "4 O at 2.43 Å and 4 Sn at 3.07 Å", "nearest_other_atom_there": "O at 3.62 Å", "nearest_O_there_had_they_not_moved": "2.07 Å", "nearest_O_when_it_is_on_its_lattice_site": "12 at 2.92 Å"}, "size_correction_in_the_barrier_eV": -0.14, "by_the_learned_potential_alone": {"barrier_eV": 4.81, "energies_along_the_limiting_hop_without_size_correction_eV": [0.0, 0.64, 2.26, 4.1, 4.94, 3.79, 1.98, 0.54, 0.0], "limiting_hop_bows_by_Å": 0.0}}, "ground_state": {"method": "r²SCAN", "program": "dft", "energy_above_hull_meV_per_atom": 0, "magnetic_order": "none"}, "notes_on_the_results": {"notes": ["For the vacancy and the saddle, DFT's energy is that of a structure which the potential relaxed and DFT didn't, since DFT's forces on it were already small.", "On the potential's vacancy and saddle, r²SCAN found forces of 0.06 eV/Å (rms), for which the change from relaxing, under 0.02 eV, was only estimated.", "The potential's own barrier is rough, as any over 3 eV is, since a potential learns few cells that are so squeezed.", "In the supercell the potential has 4.94 eV for the saddle that limits its own easiest path, and on the same structures, with no atom moved, a second potential, PET-OMat, has 4.89 eV.", "The search follows a limited number of forms and hops, and can miss a lower path. Of 2 candidate hops, 1 was followed to a saddle. The search dropped 1 of the 2 beforehand, for lying over about 5 eV halfway or for sliding to another resting place.", "The remaining notes are on the crystal's structure and ground state.", "The crystal's relaxation began in space group I4/mcm with 10 atoms in the primitive cell, and ended within 0.03 Å of the higher symmetry of space group Pm-3m."]}, "run_times": {"this_property": ["The learned potential PET-MAD, relaxations and nudged elastic bands for a vacancy's hops, then single points of the smaller cell in PET-OMat (79 atoms, at least 1 path, minima and saddles relaxed again with 319 atoms): 2.2 min on 16 vCPUs (AMD EPYC).", "The learned potential PET-MAD, finite-difference Hessian to precondition DFT's steps, 2 runs (79 atoms): 81 to 82 s each on 4 vCPUs (Intel Xeon).", "r²SCAN single point, 2 runs (79 atoms, 1 k-point, charged cell): 19 to 41 s each on 4 vCPUs (Intel Xeon).", "Together these used 50 vCPU-minutes."]}}